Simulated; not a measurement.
{"formula": "Ta3Se8Br6", "space_group": "P-1", "property": "electric field gradients and quadrupole couplings", "method": {"name": "r²SCAN+rVV10", "program": "dft", "known_error": "In our tests on 74 crystals, 83 quadrupole couplings of various elements lay typically 10% from the measured ones, and within 25% four times in five, though small ones can be far off."}, "notes": ["The gradients are for atoms at rest. Vzz is the tensor's principal value of largest size. A coupling is the size of eQVzz/h, for the isotope's tabulated quadrupole moment Q (Stone, IAEA, INDC(NDS)-0833, 2021). A site's number counts its element's sites in the structure's order.", "Spin–orbit coupling is left out, which can move the gradients at and beside Ta. In our tests it moved some heavy elements' by next to nothing, and Bi's in Bi₂Se₃ by over half."], "caution": "Some of these results are doubtful; see the notes after them.", "values": {"sites": {"Ta1": {"Vzz_1e21_V_per_m2": -7.97, "asymmetry": 0.65, "isotope": "181Ta", "quadrupole_coupling_size_MHz": 611, "highest_NQR_line_MHz": 125}, "Ta2": {"Vzz_1e21_V_per_m2": 5.89, "asymmetry": 0.9, "isotope": "181Ta", "quadrupole_coupling_size_MHz": 451, "highest_NQR_line_MHz": 88.4}, "Ta3": {"Vzz_1e21_V_per_m2": -5.82, "asymmetry": 0.64, "isotope": "181Ta", "quadrupole_coupling_size_MHz": 446, "highest_NQR_line_MHz": 91.4}, "Se1": {"Vzz_1e21_V_per_m2": 46.8, "asymmetry": 0.07}, "Se2": {"Vzz_1e21_V_per_m2": 45.1, "asymmetry": 0.1}, "Se3": {"Vzz_1e21_V_per_m2": 40.4, "asymmetry": 0.05}, "Se4": {"Vzz_1e21_V_per_m2": 43.2, "asymmetry": 0.02}, "Se5": {"Vzz_1e21_V_per_m2": 44.6, "asymmetry": 0.04}, "Se6": {"Vzz_1e21_V_per_m2": 47.7, "asymmetry": 0.02}, "Se7": {"Vzz_1e21_V_per_m2": 41.0, "asymmetry": 0.1}, "Se8": {"Vzz_1e21_V_per_m2": 42.7, "asymmetry": 0.13}, "Br1": {"Vzz_1e21_V_per_m2": 19.4, "asymmetry": 0.61, "Vzz_axis": "towards a neighbouring Ta", "isotope": "79Br", "quadrupole_coupling_size_MHz": 144, "highest_NQR_line_MHz": 76.6}, "Br2": {"Vzz_1e21_V_per_m2": 19.1, "asymmetry": 0.27, "Vzz_axis": "towards a neighbouring Ta", "isotope": "79Br", "quadrupole_coupling_size_MHz": 142, "highest_NQR_line_MHz": 72.0}, "Br3": {"Vzz_1e21_V_per_m2": 19.1, "asymmetry": 0.5, "Vzz_axis": "towards a neighbouring Ta", "isotope": "79Br", "quadrupole_coupling_size_MHz": 143, "highest_NQR_line_MHz": 74.2}, "Br4": {"Vzz_1e21_V_per_m2": 20.1, "asymmetry": 0.17, "Vzz_axis": "towards a neighbouring Ta", "isotope": "79Br", "quadrupole_coupling_size_MHz": 150, "highest_NQR_line_MHz": 75.2}, "Br5": {"Vzz_1e21_V_per_m2": 18.0, "asymmetry": 0.43, "Vzz_axis": "towards a neighbouring Ta", "isotope": "79Br", "quadrupole_coupling_size_MHz": 134, "highest_NQR_line_MHz": 69.3}, "Br6": {"Vzz_1e21_V_per_m2": 19.1, "asymmetry": 0.41, "Vzz_axis": "towards a neighbouring Ta", "isotope": "79Br", "quadrupole_coupling_size_MHz": 143, "highest_NQR_line_MHz": 73.3}}}, "structure": {"cell": {"a": 7.203, "b": 11.216, "c": 12.872, "alpha": 70.66, "beta": 77.44, "gamma": 81.66}, "sites": [["Ta", "2i", 0.0015, 0.4987, 0.1258], ["Ta", "2i", 0.0013, 0.4985, 0.377], ["Ta", "2i", 0.4059, 0.0013, 0.7428], ["Se", "2i", 0.0084, 0.7011, 0.4395], ["Se", "2i", 0.0731, 0.3012, 0.0474], ["Se", "2i", 0.2251, 0.6179, 0.1824], ["Se", "2i", 0.2279, 0.6193, 0.6962], ["Se", "2i", 0.2608, 0.3941, 0.7419], ["Se", "2i", 0.2708, 0.3935, 0.256], ["Se", "2i", 0.2795, 0.5552, 0.4506], ["Se", "2i", 0.2934, 0.4571, 0.9757], ["Br", "2i", 0.1218, 0.106, 0.8433], ["Br", "2i", 0.181, 0.9261, 0.6563], ["Br", "2i", 0.3063, 0.1007, 0.3543], ["Br", "2i", 0.3689, 0.7976, 0.9037], ["Br", "2i", 0.3844, 0.9219, 0.1668], ["Br", "2i", 0.4373, 0.1952, 0.5717]], "relaxed_in": "r²SCAN+rVV10", "starting_structure": "a calculated one from the Materials Project"}, "ground_state": {"method": "r²SCAN+rVV10", "program": "dft", "energy_above_hull_meV_per_atom": 0, "magnetic_order": "none"}, "notes_on_the_results": {"notes": ["By Löwdin's projections, Br1's p orbital along the axis of Vzz holds 1.67 electrons, and the two across it 1.83 each on average; Br4's p orbital along the axis of Vzz holds 1.66 electrons, and the two across it 1.84 each on average; Br6's p orbital along the axis of Vzz holds 1.67 electrons, and the two across it 1.82 each on average. These counts move charge from anions to cations, so they compare only between sites with like neighbours, and to about 0.03 electron. In our tests an imbalance of under 0.2 electron followed the gradient poorly.", "At Ta1, Ta2, Ta3, Se1, Se2, Se3, Se4, Se5, Se6, Se7 and Se8, a coarser mesh of k-points may change the gradient by up to a quarter, or by 0.04 × 10²¹ V/m² where it is small.", "Where the asymmetry is near 1, Vzz's sign and axis say little.", "The remaining notes are on the crystal's structure and ground state.", "The ground state's bands, in r²SCAN+rVV10, touch or overlap only slightly, and that functional can close a real gap."]}, "run_times": {"this_property": ["r²SCAN+rVV10 single point with electric field gradients, 2 runs (34 atoms): 75 s (72 k-points) and 2.3 min (112 k-points) on 16 vCPUs (AMD EPYC).", "r²SCAN+rVV10 single point (34 atoms, 112 k-points): 2.6 min on 16 vCPUs (AMD EPYC).", "Together these used 99 vCPU-minutes."]}}